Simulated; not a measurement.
{"formula": "La4SnSb", "space_group": "C2/c", "property": "a calculation that gave no result", "of": {"calculation": "the spins' linear response", "settings": {"transition": "Curie", "functional": "r2SCAN"}}, "method": {"name": "the spins' linear response, for the crystal as relaxed in r²SCAN", "program": "dft"}, "caution": "The crystal's structure or ground state is in some doubt; see the notes after the results.", "structure": {"cell": {"a": 9.297, "b": 14.699, "c": 6.555, "beta": 116.08}, "sites": [["La", "8f", 0.1139, 0.1894, 0.0769], ["La", "8f", 0.1827, 0.42, 0.3079], ["Sn", "4e", 0, 0.9986, 0.25], ["Sb", "4e", 0, 0.6213, 0.25]], "relaxed_in": "r²SCAN", "starting_structure": "a calculated one from the Alexandria database"}, "ground_state": {"method": "r²SCAN", "program": "dft", "energy_above_hull_meV_per_atom": 112, "magnetic_order": "ferromagnetic", "kind_of_order_is_decided_in_this_method": false}, "notes_on_the_results": {"notes": ["The calculation in r²SCAN gave no ordering temperature. In this calculation the moments die, so there is nothing to couple.", "The remaining notes are on the crystal's structure and ground state.", "The magnetic order is undecided, since the lowest states are too close to rank with confidence. DFT often gives a metal weak moments that the real one lacks, so this one's may not be real."]}, "run_times": {"this_calculation": ["r²SCAN single point (12 atoms, 36 k-points, spin-polarised, light settings): 2.2 min on 4 vCPUs (Intel Xeon)."]}}